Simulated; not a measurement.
{"formula": "Mg2Au9Zn3", "space_group": "C222", "property": "orbital make-up of the electronic states", "method": {"name": "r²SCAN, with Löwdin's projections of the states", "program": "our DFT code", "known_error": "In our tests on 61 crystals, our DFT code and VASP agreed within 0.05 eV on a centre and 1 point on a share nine times in ten, but another choice of orbitals often changes a share by 10 to 60% of itself, and typically moves a centre by 0.1 eV, or by 0.3 for an early metal's d and 0.7 for a metal's p."}, "notes": ["Our DFT code projects the states on free atoms' orbitals, made orthogonal by Löwdin's method, and our own script averages over energy, so counts and shares are approximate.", "A shell's centre is the mean energy of the middle 80% of its filled states, over all its element's atoms, and its marks are the means around their 10% and 90% points. Its count includes its share of the bonds, so a formally empty shell has one too.", "In our tests against measurement (in arXiv:1505.05245 and arXiv:2007.11150), r²SCAN put the d states of Zn and Cd 1.6 to 3.2 eV too high.", "Energies are from the Fermi level, and states are counted down to −12 eV, or −17 for Zn 3d. A shell may have gaps between its marks, so its centre is a mean and needn't be a level. Weight in a distant band can pull a mark far out, and the centre too.", "Densities of states are of both spins, and are converged to about 5%, except beside narrow peaks and in dips. Those at the Fermi level are averaged over about 0.1 eV, so beside a steep edge they take in its tail.", "These states are calculated without spin–orbit coupling, which would split Au 5d."], "caution": "Some of these results are doubtful; see the notes after them.", "structure": {"cell": {"a": 5.365, "b": 9.59, "c": 9.607}, "sites": [["Mg", "4k", 0.25, 0.25, 0.2357], ["Au", "2a", 0, 0, 0], ["Au", "4k", 0.25, 0.25, 0.5265], ["Au", "4k", 0.25, 0.25, 0.9454], ["Au", "8l", 0.2478, 0.4602, 0.739], ["Zn", "2b", 0, 0.5, 0], ["Zn", "2c", 0.5, 0, 0.5], ["Zn", "2d", 0, 0, 0.5]], "relaxed_in": "r²SCAN", "starting_structure": "a guess, made by putting other elements into another crystal's structure, and relaxing or resizing it with learned potentials"}, "values": {"filled_shells": {"Au 5d": {"electrons_per_atom": 9.8, "centre_eV": -4.81, "lower_mark_eV": -6.5, "upper_mark_eV": -3.0}, "Zn 3d": {"electrons_per_atom": 10.0, "centre_eV": -7.76, "lower_mark_eV": -8.2, "upper_mark_eV": -6.6}}, "states_at_the_fermi_level_per_eV_per_atom": 0.27, "mean_states_per_eV_per_atom_in_ranges_from_the_fermi_level": {"−1.5 to 0 eV": 0.26, "−0.3 to 0 eV": 0.28, "0 to 0.3 eV": 0.26, "0 to 1.5 eV": 0.28}, "shares_at_the_fermi_level_percent": {"Au 5d": 14, "the rest": 85}, "states_at_the_fermi_level_per_eV_per_atom_of_its_element": {"Au 5d": 0.061, "Zn 3d": 0.006}}, "ground_state": {"method": "r²SCAN", "program": "our DFT code", "energy_above_hull_meV_per_atom": 66, "magnetic_order": "none"}, "notes_on_the_results": {"notes": ["Within 1.5 eV of the Fermi level the density of states, per eV and atom and averaged over about 0.1 eV, is highest (0.33) at −1.40 eV. Within 1.5 eV of the Fermi level it is lowest (0.20) at −0.40 eV.", "The rest of the states lies in shells that aren't named, such as most elements' outer s, or in no orbital, as between the atoms. At the Fermi level it is so large that the named shells are a poor description. Most metals' empty p shells aren't projected on, so their neighbours' counts and shares take in part of that weight."]}, "run_times": {"this_property": ["Our DFT code, r²SCAN single point with density of states (14 atoms, 256 k-points, 1,372-point k-mesh for the density of states): 83 s on 16 vCPUs (AMD EPYC)."]}}